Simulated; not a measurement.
{"formula": "YIrSn", "space_group": "Pnma", "property": "Bader charges", "method": {"name": "r²SCAN, with Bader's analysis of the density", "program": "our DFT code", "known_error": "In our tests on over 100 crystals, our DFT code's and VASP's mean charges of an element differed by 0.01 e in the median, and by about 0.3 e at most, in perchlorates, where our DFT code's match a calculation with all the electrons."}, "notes": ["A Bader charge is not an oxidation state: in a salt it's usually smaller, and in an alloy it also counts how the atoms share the space.", "Our own script averages the atoms' charges, and gives any maximum of the density on a bond between two like atoms of a non-metal or metalloid to those atoms.", "Electrons between the atoms, as in an electride, count as an atom's unless the density has a maximum there.", "The values leave out spin–orbit coupling."], "values": {"mean_charges_e": {"Y": 1.72, "Ir": -1.85, "Sn": 0.13}, "mean_basin_volumes_Å3": {"Y": 15.2, "Ir": 27.6, "Sn": 20.9}}, "structure": {"cell": {"a": 6.998, "b": 4.549, "c": 7.995}, "sites": [["Y", "4c", 0.0204, 0.25, 0.1888], ["Ir", "4c", 0.2705, 0.25, 0.8973], ["Sn", "4c", 0.1654, 0.25, 0.5739]], "relaxed_in": "r²SCAN", "starting_structure": "a calculated one from the Materials Project"}, "ground_state": {"method": "r²SCAN", "program": "our DFT code", "energy_above_hull_meV_per_atom": 0, "magnetic_order": "none"}, "run_times": {"this_property": ["Our DFT code, r²SCAN single point with Bader charges (12 atoms, 360 k-points): 13 s on 16 vCPUs (AMD EPYC)."]}}